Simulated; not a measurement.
{"formula": "Ba3NiSn4", "space_group": "Pmmn", "property": "electric field gradients and quadrupole couplings", "method": {"name": "r²SCAN", "program": "our DFT code", "known_error": "In our tests on 74 crystals, 83 quadrupole couplings of various elements lay typically 10% from the measured ones, and within 25% four times in five, though small ones can be far off."}, "notes": ["The gradients are for atoms at rest. Vzz is the tensor's principal value of largest size. A coupling is the size of eQVzz/h, for the isotope's tabulated quadrupole moment Q (Stone, IAEA, INDC(NDS)-0833, 2021). A site's number counts its element's sites in the structure's order.", "Spin–orbit coupling is left out, which can move the gradients at and beside Sn. In our tests it moved some heavy elements' by next to nothing, and Bi's in Bi₂Se₃ by over half.", "The gradient at Ni is less sure than the known error says. In our repeats of gradients over 0.3 × 10²¹ V/m² that passed our other checks, our DFT code's and VASP's sizes differed by over a quarter at 17 of 48 sites of Ni and 12 of 44 of Ir, against 4% of all others."], "caution": "Some of these results are doubtful; see the notes after them.", "structure": {"origin_choice": 2, "cell": {"a": 6.631, "b": 12.597, "c": 6.318}, "sites": [["Ba", "2a", 0.25, 0.25, 0.037], ["Ba", "4e", 0.25, 0.5017, 0.6663], ["Ni", "2b", 0.25, 0.75, 0.8284], ["Sn", "4e", 0.25, 0.6226, 0.1503], ["Sn", "4f", 0.5217, 0.25, 0.5097]], "relaxed_in": "r²SCAN", "starting_structure": "a calculated one from the Alexandria database"}, "values": {"sites": {"Ba1": {"Vzz_1e21_V_per_m2": 13.7, "asymmetry": 0.91, "Vzz_axis": "along b", "isotope": "137Ba", "quadrupole_coupling_size_MHz": 78.2, "highest_NQR_line_MHz": 44.2}, "Ba2": {"Vzz_1e21_V_per_m2": -11.8, "asymmetry": 0.14, "Vzz_axis": "towards a neighbouring Ni", "isotope": "137Ba", "quadrupole_coupling_size_MHz": 67.6, "highest_NQR_line_MHz": 33.9}, "Ni": {"Vzz_1e21_V_per_m2": 2.57, "asymmetry": 0.78, "isotope": "61Ni", "quadrupole_coupling_size_MHz": 10.1, "highest_NQR_line_MHz": 5.53}, "Sn1": {"Vzz_1e21_V_per_m2": -18.9, "asymmetry": 0.45}, "Sn2": {"Vzz_1e21_V_per_m2": 11.6, "asymmetry": 0.88}}}, "ground_state": {"method": "r²SCAN", "program": "our DFT code", "energy_above_hull_meV_per_atom": 122, "magnetic_order": "none"}, "notes_on_the_results": {"notes": ["At Ni, Sn1 and Sn2, a coarser mesh of k-points may change the gradient by up to a quarter, or by 0.04 × 10²¹ V/m² where it is small.", "Where the asymmetry is near 1, Vzz's sign and axis say little."]}, "run_times": {"this_property": ["Our DFT code, r²SCAN single point with electric field gradients, 2 runs (16 atoms): 10 s (180 k-points) and 19 s (392 k-points) on 16 vCPUs (AMD EPYC)."]}}